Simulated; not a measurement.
{"formula": "BaAg3As2", "space_group": "C2/m", "property": "orbital make-up of the electronic states", "method": {"name": "r²SCAN, with Löwdin's projections of the states", "program": "our DFT code", "known_error": "In our tests on 61 crystals, our DFT code and VASP agreed within 0.05 eV on a centre and 1 point on a share nine times in ten, but another choice of orbitals often changes a share by 10 to 60% of itself, and typically moves a centre by 0.1 eV, or by 0.3 for an early metal's d and 0.7 for a metal's p."}, "notes": ["Our DFT code projects the states on free atoms' orbitals, made orthogonal by Löwdin's method, and our own script averages over energy, so counts and shares are approximate.", "A shell's centre is the mean energy of the middle 80% of its filled states, over all its element's atoms, and its marks are the means around their 10% and 90% points. Its count includes its share of the bonds, so a formally empty shell has one too.", "Energies are from the Fermi level, and states are counted down to −12 eV, or −17 for Ba 5p, As 4s and As 4p. A shell may have gaps between its marks, so its centre is a mean and needn't be a level. Weight in a distant band can pull a mark far out, and the centre too.", "Densities of states are of both spins, and are converged to about 5%, except beside narrow peaks and in dips. Those at the Fermi level are averaged over about 0.1 eV, so beside a steep edge they take in its tail.", "The rest of the states lies in shells that aren't named, such as most elements' outer s, or in no orbital, as between the atoms. Most metals' empty p shells aren't projected on, so their neighbours' counts and shares take in part of that weight.", "The empty d shell of Ba is projected on for the shares, and not for the counts.", "The d shell of Ba is wide enough to take in part of the neighbours' states, so its weight at the Fermi level can be too high.", "These states are calculated without spin–orbit coupling, which would split Ba 5p."], "structure": {"cell": {"a": 16.711, "b": 4.468, "c": 8.042, "beta": 114.81}, "sites": [["Ba", "4i", 0.1468, 0, 0.0664], ["Ag", "4i", 0.0474, 0, 0.3858], ["Ag", "4i", 0.3106, 0, 0.5544], ["Ag", "4i", 0.4065, 0, 0.3329], ["As", "4i", 0.1929, 0, 0.6979], ["As", "4i", 0.4801, 0, 0.8249]], "relaxed_in": "r²SCAN", "starting_structure": "a calculated one from the Alexandria database"}, "values": {"filled_shells": {"Ba 5p": {"electrons_per_atom": 6.0, "centre_eV": -13.75, "lower_mark_eV": -14.1, "upper_mark_eV": -12.9}, "Ag 4d": {"electrons_per_atom": 9.9, "centre_eV": -4.83, "lower_mark_eV": -5.8, "upper_mark_eV": -3.5}, "As 4s": {"electrons_per_atom": 1.8, "centre_eV": -10.94, "lower_mark_eV": -12.5, "upper_mark_eV": -6.1}, "As 4p": {"electrons_per_atom": 4.3, "centre_eV": -2.91, "lower_mark_eV": -5.9, "upper_mark_eV": -0.8}}, "states_at_the_fermi_level_per_eV_per_atom": 0.22, "mean_states_per_eV_per_atom_in_ranges_from_the_fermi_level": {"−1.5 to 0 eV": 0.39, "−0.3 to 0 eV": 0.21, "0 to 0.3 eV": 0.24, "0 to 1.5 eV": 0.22}, "shares_at_the_fermi_level_percent": {"As 4p": 55, "Ba 5d": 12, "Ag 4d": 12, "As 4s": 5, "the rest": 16}, "states_at_the_fermi_level_per_eV_per_atom_of_its_element": {"Ba 5d": 0.16, "Ag 4d": 0.051, "As 4s": 0.03, "As 4p": 0.36}}, "ground_state": {"method": "r²SCAN", "program": "our DFT code", "energy_above_hull_meV_per_atom": 20, "magnetic_order": "none"}, "notes_on_the_results": {"notes": ["Within 1.5 eV of the Fermi level the density of states, per eV and atom and averaged over about 0.1 eV, is highest (0.67) at −1.15 eV. Within 1.5 eV of the Fermi level it is lowest (0.070) at +0.90 eV."]}, "run_times": {"this_property": ["Our DFT code, r²SCAN single point with density of states, 2 runs (12 atoms, 320 k-points, 2,025-point k-mesh for the density of states): 89 s each on 16 vCPUs (AMD EPYC).", "Of these, the runs added for the analysis of the shells (methods run: r²SCAN) used 24 vCPU-minutes.", "Of these, the runs added for the analysis of the Fermi level (methods run: r²SCAN) used 24 vCPU-minutes.", "A calculation may also rest on runs that weren't added for it."]}}